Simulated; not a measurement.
{"formula": "SrSb3", "space_group": "C2/m", "property": "plasma frequency and Fermi velocity", "method": {"name": "r²SCAN+rVV10", "program": "The DFT code and BoltzTraP2 26.3.1", "known_error": "In our tests on 28 metals, its plasma frequencies missed the measured ones by 13% in the median and were mostly too high, most of all in the magnets Fe and FeSn, at 1.7 and 2.6 times the measured."}, "notes": ["BoltzTraP2 interpolated the bands from 226 irreducible k-points. The sums over the Fermi surface are at 300 K, without spin–orbit coupling. The plasma frequency is Drude's, unscreened. All electrons are taken to have one mean free path λ, which isn't calculated. Correlations that make electrons heavier are left out."], "caution": "The crystal's structure or ground state is in some doubt; see the notes after the results.", "values": {"plasma_frequency_eV": 2.0, "rms_fermi_velocity_1e5_m_per_s": 5.56, "resistivity_times_mean_free_path_1e-16_ohm_m2": 72.5, "lowest_plasma_frequency_eV": 1.2, "highest_plasma_frequency_eV": 2.65, "resistivity_times_mean_free_path_along_best_axis_1e-16_ohm_m2": 45.3, "resistivity_times_mean_free_path_along_worst_axis_1e-16_ohm_m2": 163}, "structure": {"cell": {"a": 10.275, "b": 8.473, "c": 6.367, "beta": 111.77}, "sites": [["Sr", "4i", 0.163, 0, 0.3189], ["Sb", "4i", 0.4795, 0, 0.7662], ["Sb", "8j", 0.1378, 0.2196, 0.7892]], "relaxed_in": "r²SCAN+rVV10", "starting_structure": "a calculated one, made by putting other elements into a structure from the Materials Project or the Crystallography Open Database and relaxing it with the learned potential PET-OMat"}, "ground_state": {"method": "r²SCAN+rVV10", "program": "dft", "energy_above_hull_meV_per_atom": 3, "magnetic_order": "none"}, "notes_on_the_results": {"notes": ["The plasma frequency is 2.65 eV along b, 1.87 at 7° from [101] and 1.20 at 21° from [10−1], with a root mean square of 2.00. On their own k-mesh, these sums have 0.16 states per eV and atom at the Fermi level.", "The resistivity times λ is 45.3 × 10⁻¹⁶ Ω m² along b, 76.1 at 6° from [101] and 163 at 21° from c, with a harmonic mean of 72.5.", "The remaining notes are on the crystal's structure and ground state.", "Learned potentials relaxed some other structures of this formula and put them higher, and DFT didn't calculate them, so one may still be lower."]}, "run_times": {"this_property": ["r²SCAN+rVV10 single point with band energies, 3 runs (8 atoms, 175 k-points): from 12 s (bands at 89 k-points) to 19 s (bands at 320 k-points) on 16 vCPUs (AMD EPYC), summing to 43 s.", "BoltzTraP2, band interpolation and Boltzmann transport, 2 runs (8 atoms, 3 bands): 4 s (89 irreducible k-points) and 4 s (226 irreducible k-points) on 4 vCPUs (AMD EPYC).", "Together these used 12 vCPU-minutes."]}}